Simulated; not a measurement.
{"formula": "MgHgTe2", "space_group": "R3m", "property": "band gap under pressure", "method": {"name": "r²SCAN+rVV10, from cells of slightly less and more volume with the shape and atoms relaxed, at 0 K", "program": "dft", "known_error": "In our tests of r²SCAN on nine mostly stiff crystals without moments, the gap's dE/d ln V was on average 1.0 eV from the measured one and its dE/dP 7 meV per GPa, though a soft crystal's error per GPa can be many times that."}, "notes": ["The remaining notes are on the crystal's structure and ground state.", "The ground state's two gaps alone don't show whether spin–orbit coupling has inverted the bands.", "Without spin–orbit coupling, a narrow gap in r²SCAN+rVV10 of a compound of Sb, Te, Hg or Tl can be too wide as well as too narrow.", "With spin–orbit coupling a gap in r²SCAN+rVV10 is usually too narrow, unless the bands are inverted, so it needn't be nearer the real one than the gap without."], "caution": "Some of these results are doubtful; see the notes after them.", "values": {"gap_slope_with_pressure_meV_per_GPa": 66.7, "gap_slope_with_log_volume_eV": -2.71, "least_direct_gap_slope_with_log_volume_eV": -2.71, "hydrostatic_bulk_modulus_GPa": 40.6}, "structure": {"cell": {"a": 4.598, "c": 22.305}, "sites": [["Mg", "3a", 0, 0, 0], ["Hg", "3a", 0, 0, 0.4982], ["Te", "3a", 0, 0, 0.371], ["Te", "3a", 0, 0, 0.8747]], "relaxed_in": "r²SCAN+rVV10", "starting_structure": "a calculated one from the Alexandria database"}, "ground_state": {"method": "r²SCAN+rVV10", "program": "dft", "energy_above_hull_meV_per_atom": 11, "band_gap_eV": 0.63, "band_gap_with_spin_orbit_eV": 0.39, "magnetic_order": "none"}, "notes_on_the_results": {"notes": ["With 2% less and more volume (steps of 0.02 in ln V), and the shape and atoms relaxed, the pressure changes by +0.85 and −0.78 GPa, which is a bulk modulus of 40.6 GPa. Each 1% of volume changes a by 0.32% and c by 0.37%.", "The r²SCAN+rVV10 gap changes by +55 meV when squeezed and by −53 meV when stretched, so dE/d ln V is −2.71 eV and dE/dP is 66.7 meV per GPa.", "The gap stays direct, so the least direct gap has nearly the same slope.", "Spin–orbit coupling may invert the bands, and these values, which leave it out, could then be far off."]}, "run_times": {"this_property": ["r²SCAN+rVV10 relaxation in a fixed cell, 5 runs (4 atoms, 256 k-points): from 12 s (2 steps) to 22 s (4 steps) on 4 vCPUs (AMD EPYC), summing to 84 s.", "r²SCAN+rVV10 single point with band energies, 3 runs (4 atoms, 196 k-points, bands at 39 k-points): 11 to 13 s each on 4 vCPUs (AMD EPYC), summing to 36 s.", "Together these used 8.0 vCPU-minutes."]}}